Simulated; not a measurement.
{"formula": "YPdGa2Al", "space_group": "I-4m2", "property": "electric field gradients and quadrupole couplings", "method": {"name": "r²SCAN", "program": "our DFT code", "known_error": "In our tests on 74 crystals, 83 quadrupole couplings of various elements lay typically 10% from the measured ones, and within 25% four times in five, though small ones can be far off."}, "notes": ["The gradients are for atoms at rest. Vzz is the tensor's principal value of largest size. A coupling is the size of eQVzz/h, for the isotope's tabulated quadrupole moment Q (Stone, IAEA, INDC(NDS)-0833, 2021).", "The gradient at Pd is what is left of large parts that cancel. In our repeats of gradients over 0.3 × 10²¹ V/m² that passed our other checks, our DFT code's and VASP's sizes differed by over a quarter at 3 of 36 sites of Pd and 12 of 55 of Pt."], "caution": "Some of these results are doubtful; see the notes after them.", "structure": {"cell": {"a": 4.04, "c": 11.096}, "sites": [["Y", "2a", 0, 0, 0], ["Pd", "2c", 0, 0.5, 0.25], ["Ga", "4e", 0, 0, 0.3907], ["Al", "2d", 0, 0.5, 0.75]], "relaxed_in": "r²SCAN", "starting_structure": "a calculated one from the Alexandria database"}, "values": {"sites": {"Y": {"Vzz_1e21_V_per_m2": 3.02, "asymmetry": 0.0}, "Pd": {"Vzz_1e21_V_per_m2": -2.32, "asymmetry": 0.0, "isotope": "105Pd", "quadrupole_coupling_size_MHz": 37.1, "highest_NQR_line_MHz": 11.1}, "Ga": {"Vzz_1e21_V_per_m2": -0.51, "asymmetry": 0.11, "isotope": "69Ga", "quadrupole_coupling_size_MHz": 2.12, "highest_NQR_line_MHz": 1.06}, "Al": {"Vzz_1e21_V_per_m2": -0.27, "asymmetry": 0.0, "Vzz_axis": "along c", "isotope": "27Al", "quadrupole_coupling_size_MHz": 0.972, "highest_NQR_line_MHz": 0.292}}}, "ground_state": {"method": "r²SCAN", "program": "our DFT code", "energy_above_hull_meV_per_atom": 77, "magnetic_order": "none"}, "notes_on_the_results": {"notes": ["By Löwdin's projections, Al's p orbital along the axis of Vzz holds 0.74 electrons, and the two across it 0.72 each on average. These counts move charge from anions to cations, so they compare only between sites with like neighbours, and to about 0.03 electron. In our tests an imbalance of under 0.2 electron followed the gradient poorly.", "At Y, Pd and Ga, a coarser mesh of k-points may change the gradient by up to a quarter, or by 0.04 × 10²¹ V/m² where it is small."]}, "run_times": {"this_property": ["Our DFT code, r²SCAN single point with electric field gradients, 2 runs (5 atoms): 25 s (2,048 k-points) and 47 s (4,608 k-points) on 4 vCPUs (AMD EPYC).", "Our DFT code, r²SCAN single point (5 atoms, 972 k-points): 14 s on 4 vCPUs (AMD EPYC).", "Together these used 5.7 vCPU-minutes."]}}